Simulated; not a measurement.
{"conductor": "MoP (WC type)", "boundary": "(31-44) twin boundary", "disorientation_deg": 92, "series": ["The resistance of grain boundaries in MoP (WC type): twins by 180° about the boundary's normal", "The resistance of the (31-44) twin boundary in WC type conductors"], "method": "Landauer transmission at zero bias between two semi-infinite perfect crystals, from plane-wave PAW DFT in our DFT code, in r²SCAN, PBEsol and LAK (the meta-GGA of Lebeda, Aschebrock and Kümmel), all on one structure. The junction's potential comes from a slab of 174 atoms, with about 15 Å or more of each crystal, k-points that span 57 Å or more, Fermi–Dirac occupations at 300 K and no search for lower electronic states. Each crystal's potential comes from a bulk run of its own. The plane waves fade out smoothly around 450 eV in r²SCAN, 300 eV in PBEsol and 570 eV in LAK. The conductance per area, G, is averaged over the electrons' energies at 300 K, with the atoms at rest, and is summed over 388 inequivalent k-points in r²SCAN, which the program refined. With G₁ and G₂ the perfect crystals' ballistic conductances, the specific resistance is 1/G − (1/G₁ + 1/G₂)/2, a formula that takes the arriving electrons' directions to be randomised. 1 fΩ m² is 10⁻¹⁵ Ω m². In r²SCAN, PBEsol and LAK we left out the program's second self-consistent run, at 300 K and on refined k-points.", "structure_found_by": "The clean boundary is flat, ordered and at 0 K. 451 trials on interatomic potentials, ranked by the learned potential PET-MAD, proposed its forms, at the crystal's own composition. r²SCAN relaxed the best in a periodic bicrystal, whose boundaries are about 13 Å apart, and this is the lowest that ended soundly, or the simplest that ties with it. It was then set between two perfect crystals at r²SCAN's lattice, which were held at the offset of that bicrystal's grains, and r²SCAN relaxed the 19 Å between them again, in a slab with about 7 Å or more of each.", "tests": "On 15 ordered grain boundaries in 11 conductors, 25 Å of each crystal in the slab changed the resistance by at most 0.5%. Relaxing a region about 10 Å thicker around each of those boundaries changed its resistance by at most 2%. As a second code, SIESTA with TBtrans repeated 200 of our smaller ordered boundaries in PBEsol, on the same structures and by the same formula. Of those, 95 had a guest, and 183 were drawn at random. It gave no result on 2 more. Our DFT code's whole resistance differed from SIESTA's by a median 1.3%, and by at most 20%.", "lab_check": "We found no usable measurement of the resistance of a boundary or fault in such a compound. On elemental metals' clean boundaries this method missed its lab check, as in earlier studies, since real polycrystals resisted up to several times as much.", "results": {"r²SCAN": {"specific_resistance_fOhm_m2": 1.81, "conductance_per_fOhm_m2": 0.3069, "perfect_crystal's_ballistic_conductance_per_fOhm_m2": 0.691, "percent_of_channels_reflected": 55.6, "program's_estimate_of_the_k_sum's_error_in_the_conductance_percent": 0.7}, "PBEsol": {"specific_resistance_fOhm_m2": 1.8, "conductance_per_fOhm_m2": 0.3113, "perfect_crystal's_ballistic_conductance_per_fOhm_m2": 0.709, "percent_of_channels_reflected": 56.1, "program's_estimate_of_the_k_sum's_error_in_the_conductance_percent": 0.7}, "LAK": {"specific_resistance_fOhm_m2": 1.84, "conductance_per_fOhm_m2": 0.3012, "perfect_crystal's_ballistic_conductance_per_fOhm_m2": 0.677, "percent_of_channels_reflected": 55.5, "program's_estimate_of_the_k_sum's_error_in_the_conductance_percent": 0.7}}, "range_across_methods_as_percent_of_their_mean": 2.3, "resistivity_that_one_such_boundary_across_a_line_every_10_nm_would_add_uOhm_cm": {"r²SCAN": 18.1, "PBEsol": 18.0, "LAK": 18.4}, "copper_calculated_likewise": {"boundary": "Σ5 (210)[001] symmetric tilt boundary", "specific_resistance_fOhm_m2": {"r²SCAN": 0.142, "PBEsol": 0.14, "LAK": 0.146}, "this_boundary's_over_that": {"r²SCAN": 13, "PBEsol": 13, "LAK": 13}}, "the_boundary": {"about": "In r²SCAN, for the clean boundary in the periodic bicrystal. A bond joins unlike atoms within 3.07 Å. An atom is disturbed if its neighbours lie, as a root mean square, over a tenth of the shortest bond from their places in either grain.", "lattice_constants_A": [3.235, 3.235, 3.181], "energy_J_m2": 1.652, "excess_volume_A3_per_A2": 0.3, "repeat's_area_A2": 51.9, "the_boundary's_plane_is": "no mirror or glide plane", "disturbed_atoms_per_nm2": 30.8, "net_bonds_missing_per_nm2": 9.6, "shortest_distances_A": {"bicrystal": {"Mo–Mo": 2.89, "Mo–P": 2.34, "P–P": 2.32}, "bulk": {"Mo–Mo": 3.18, "Mo–P": 2.45, "P–P": 3.18}}}, "its_electrons": {"method": "r²SCAN", "percent_reflected_at_0.15_eV_below_the_Fermi_level_at_it_and_0.15_eV_above": [57, 55, 56], "least_and_most_Bader_charge_e": {"between_the_crystals": {"Mo": [0.71, 0.84], "P": [-0.89, -0.64]}, "in_the_lower_crystal": {"P": -0.81, "Mo": 0.81}}}, "structure": {"repeat_in_the_plane_A": [[4.5373, 0.0, 0.0], [-2.2305, 11.4345, 0.0]], "lower_crystal": {"fills_the_heights_below_A": 3.224, "vectors_A": [[-4.5373, 0.0, 0.0], [2.2305, -11.4345, 0.0], [1.1534, 2.9711, 0.5558]], "atoms_A": [["Mo", 2.363, 6.195, 6.096], ["P", 2.401, 7.561, 8.134]]}, "atoms_between_A": [["Mo", 3.44, 2.77, 3.317], ["P", 2.327, 6.667, 3.683], ["Mo", 0.061, 5.747, 3.872], ["P", -1.05, 9.635, 4.248], ["Mo", 1.217, 8.723, 4.438], ["P", 2.326, 1.164, 4.798], ["Mo", 0.057, 0.251, 4.989], ["P", 3.474, 4.141, 5.34], ["Mo", 1.205, 3.215, 5.532], ["P", 0.095, 7.118, 5.906], ["Mo", 2.362, 6.203, 6.089], ["P", 1.254, 10.082, 6.493], ["Mo", -1.017, 9.175, 6.662], ["P", 0.085, 1.605, 7.032], ["Mo", 2.353, 0.7, 7.206], ["P", 1.243, 4.588, 7.563], ["Mo", 3.508, 3.663, 7.724], ["P", 2.401, 7.567, 8.134], ["Mo", 0.138, 6.678, 8.305], ["P", -0.977, 10.527, 8.73], ["Mo", 1.284, 9.606, 8.908], ["P", 2.383, 2.092, 9.214], ["Mo", 0.128, 1.177, 9.433], ["P", 3.516, 5.067, 9.708], ["Mo", 1.274, 4.146, 9.96], ["P", 0.15, 7.974, 10.416], ["Mo", 2.367, 7.066, 10.511], ["P", 1.367, 10.985, 10.963], ["Mo", -0.927, 9.991, 11.179], ["Mo", 2.399, 1.701, 11.564], ["P", 0.115, 2.566, 11.573], ["Mo", 3.454, 4.577, 11.996], ["P", 1.13, 5.646, 12.04], ["P", -0.019, 11.208, 13.039], ["Mo", -0.021, 0.591, 13.199], ["P", -1.066, 8.198, 13.261], ["Mo", 1.185, 9.159, 13.569], ["P", 2.306, 5.199, 13.993], ["Mo", -0.009, 6.166, 14.227], ["P", 1.121, 2.287, 14.527], ["Mo", 3.356, 3.148, 14.728], ["P", 2.268, 10.685, 15.166], ["Mo", 2.237, 0.218, 15.377], ["P", 1.167, 7.781, 15.597], ["Mo", -1.096, 8.651, 15.794], ["P", -0.065, 4.768, 16.212], ["Mo", 2.227, 5.694, 16.402], ["P", 3.376, 1.811, 16.799], ["Mo", 1.097, 2.721, 16.955], ["P", -0.036, 10.245, 17.348], ["Mo", 2.236, 11.175, 17.55], ["P", -1.165, 7.297, 17.858], ["Mo", 1.105, 8.205, 18.048], ["P", 2.202, 4.341, 18.442], ["Mo", -0.063, 5.243, 18.627], ["P", 1.058, 1.358, 19.0], ["Mo", 3.324, 2.278, 19.189], ["P", 2.202, 9.804, 19.558], ["Mo", -0.066, 10.728, 19.75], ["P", 1.06, 6.849, 20.099], ["Mo", -1.207, 7.759, 20.285], ["P", -0.099, 3.881, 20.665], ["Mo", 2.168, 4.794, 20.852], ["P", 3.287, 0.902, 21.22], ["Mo", 1.018, 1.821, 21.407], ["P", -0.096, 9.363, 21.777]], "upper_crystal": {"fills_the_heights_above_A": 21.867, "vectors_A": [[4.5373, 0.0, 0.0], [-2.2305, 11.4345, 0.0], [-1.1534, -2.9711, 0.5558]], "atoms_A": [["Mo", -0.056, 5.239, 18.625], ["P", -0.094, 3.874, 20.663]]}}, "run_times": ["r²SCAN relaxation between two leads, in our DFT code (116 atoms): 14 s on one H100.", "r²SCAN transmission in our DFT code (174 atoms): 181 s on one H100.", "PBEsol transmission in our DFT code (174 atoms): 156 s on one H100.", "LAK transmission in our DFT code (174 atoms): 219 s on one H100."]}